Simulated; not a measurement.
{"material": "amorphous SiO₂/largely crystalline HfO₂ with an oxide layer of 50% U and 50% Zr", "family": "dipole layers between amorphous silica and largely crystalline hafnia", "design": {"dopant": "U", "codopant": "Zr", "share": 50}, "added_cations_1e14_per_cm2": {"U": 3.63, "Zr": 3.63}, "method": "Learned potentials made this structure. NEP89 quenched the two films, and PET-MAD relaxed them, and then, with every mass set to 25 u, melted the middle of the stack at 5000 K, held it at 3200 K for 4.5 ps, cooled it to 1400 K in 9 ps and then to 100 K, and relaxed it. r²SCAN at 500 eV (PAW, Γ point, dipole correction) then relaxed it for up to 12 steps, towards 0.12 eV/Å. Atoms tagged 0 stayed where the potentials put them, and those tagged 2 moved as one body. The undoped stacks' and crystalline oxides' values were calculated beforehand in the DFT code, with the same PAW files. A threshold shift is the vacuum step of a blank, which is the same stack with a layer of HfO₂, less this stack's.", "check_against_measurements": "This method missed its check: for six elements, differences between mean shifts were 0.32 V off, where 0.25 was allowed and predicting no change gives 0.44. That supports a large change's direction, and not its size. The other quantities are unchecked. No measured shift was compared for U. No measured shift was compared for Zr.", "limits": "There is no silicon channel, gate metal or fixed charge, and the layer was put at the interface by hand. The potentials have no explicit long-range electrostatics. PET-MAD's energies favour large dipoles more than r²SCAN's do, so it probably exaggerates differences between layers. The slab's free faces can set its gap. The melt's height is fixed by an assumed volume for each oxide, which the added thickness mostly repeats.", "note": "This is one small glass. Its step scatters from glass to glass by 0.6 to 1.2 V, depending on the layer, so only the mean of many is a prediction. A state's shares are as the DFT code divides it among the atoms, and another division would give other shares.", "zero_of_the_shifts": "The blank only adds HfO₂ to HfO₂, which should shift nothing, yet its vacuum step lies 0.26 ± 0.05 V from that of the stack with no layer, for an unknown cause. So the zero of these shifts is unsure by about that much, and those from the blank were mostly more negative than the measured ones. This layer's mean shift is negative from the blank and positive from the stack with no layer, so the calculation doesn't show which way it moves a threshold.", "threshold_shift_of_all_cells_V": {"mean": -0.184, "standard_error": 0.067, "cells": 123, "mean_from_the_stack_with_no_layer": 0.084}, "r2SCAN": {"vacuum_step_hafnia_less_silica_eV": -1.365, "slab_gap_eV": 1.174, "highest_filled_state_shares": {"O": 0.95, "Si": 0.0, "Hf": 0.04, "U": 0.0, "Zr": 0.0}, "lowest_empty_state_shares": {"O": 0.09, "Si": 0.0, "Hf": 0.0, "U": 0.91, "Zr": 0.0}, "threshold_shift_V": 0.399, "largest_force_left_eV_per_angstrom": 0.085, "dopants": {"U": {"effective_coordination_number": 4.73, "oxygen_bond_angstrom": 2.04, "share_of_its_oxygens_on_Si": 0.1, "share_of_its_oxygens_on_Hf": 0.7}, "Zr": {"effective_coordination_number": 4.52, "oxygen_bond_angstrom": 2.031, "share_of_its_oxygens_on_Si": 0.44, "share_of_its_oxygens_on_Hf": 0.5}}, "Si_O_Si_bridges": 40, "oxygens_on_one_Si": 16, "O_O_bonds": 0}, "HSE06_on_that_structure": {"vacuum_step_hafnia_less_silica_eV": -1.519, "slab_gap_eV": 2.626}, "structure_from_the_learned_potentials": {"cell_angstrom": [10.5, 10.5, 30.0], "elements": "O Si Si Si O O O Si O O O O O O O Si O O Si Si O O Si O O Si O O Si O Si O Si O Si O O O Si O O O O O Si Si O O O Si O O O O Si O O Si O O O O O Si O Si O Si Si Si O O O O Hf O O O Hf Hf O Hf O Hf Hf O O Hf O O O O Hf O O O O Hf Hf O O O Hf O O Hf O O O O Hf O Hf Hf O O Hf Hf Hf O O O O O O O O O Hf O O Hf Hf Hf Hf O O O O Hf O O O O O U O U O Zr Zr O O O Zr O O O O O O O O O O O U Zr O O U O", "tags": "0001010110010101001110110111000101111000000100001001010101111010110001011212121111122222121211121222222211212221121212112122121111212212112221111111111111111111111111111111", "positions_angstrom": [[7.743, 0.365, 5.649], [9.655, 6.299, 8.268], [7.18, 1.645, 6.524], [10.172, 3.629, 11.722], [1.966, 5.513, 5.851], [2.706, 3.81, 9.855], [10.245, 7.582, 7.483], [2.214, 9.293, 10.4], [8.845, 0.659, 12.347], [6.762, 8.245, 5.454], [7.498, 1.3, 8.102], [9.645, 0.117, 9.926], [8.402, 5.485, 7.617], [4.975, 7.449, 12.272], [0.429, 5.288, 8.189], [8.641, 10.14, 11.11], [3.124, 0.401, 6.875], [3.268, 7.054, 7.613], [1.728, 7.969, 14.129], [2.417, 4.226, 11.402], [8.71, 4.232, 11.347], [9.973, 4.476, 5.897], [7.645, 4.994, 12.342], [10.09, 3.128, 13.25], [5.882, 6.712, 7.442], [3.705, 7.936, 16.115], [8.665, 3.665, 20.549], [7.232, 10.096, 10.238], [1.796, 0.036, 7.745], [5.55, 1.588, 6.324], [4.544, 6.226, 8.2], [1.52, 0.158, 10.994], [3.195, 3.532, 8.292], [9.306, 6.64, 9.77], [2.7, 2.702, 14.145], [4.685, 2.55, 20.023], [9.217, 8.56, 16.64], [1.057, 1.199, 8.64], [6.973, 10.341, 8.651], [4.412, 6.795, 5.315], [4.245, 4.676, 7.817], [9.366, 8.758, 5.463], [4.045, 2.17, 8.4], [3.548, 5.31, 11.816], [7.913, 9.271, 6.044], [8.308, 4.665, 6.22], [7.144, 5.593, 5.416], [2.264, 9.379, 8.791], [2.247, 1.186, 14.564], [2.872, 6.86, 6.035], [5.365, 10.351, 8.293], [6.276, 5.327, 11.54], [7.734, 9.245, 7.692], [1.351, 7.984, 10.793], [6.051, 6.814, 5.83], [0.119, 2.471, 10.709], [7.751, 3.126, 6.194], [4.882, 6.128, 11.348], [9.089, 8.695, 11.676], [3.75, 9.281, 10.9], [0.828, 4.832, 11.493], [1.903, 3.441, 7.28], [7.822, 9.043, 14.311], [0.908, 4.65, 6.757], [4.3, 6.921, 17.264], [4.204, 8.879, 12.397], [0.64, 10.018, 6.774], [0.274, 8.526, 6.283], [4.538, 0.976, 7.442], [0.458, 1.022, 10.116], [1.712, 7.989, 5.645], [4.708, 6.461, 9.777], [5.724, 5.621, 19.245], [2.198, 5.764, 22.864], [0.955, 6.015, 20.229], [10.171, 2.269, 22.657], [5.007, 8.698, 19.495], [2.199, 9.265, 22.867], [4.362, 4.613, 20.127], [1.434, 0.093, 16.142], [1.847, 2.434, 19.409], [6.888, 8.955, 20.014], [3.02, 6.205, 19.91], [3.665, 9.264, 24.264], [6.329, 0.521, 23.162], [7.444, 2.272, 22.865], [4.917, 5.77, 22.68], [6.329, 7.519, 23.163], [7.195, 6.712, 15.683], [4.96, 0.518, 24.637], [1.038, 5.132, 18.21], [7.775, 4.021, 24.681], [10.428, 2.475, 20.384], [0.963, 4.159, 21.02], [2.355, 3.08, 12.558], [7.442, 9.27, 22.867], [5.136, 9.965, 13.115], [3.665, 2.263, 24.264], [8.922, 2.269, 24.245], [10.214, 7.519, 24.612], [7.773, 0.522, 24.68], [10.17, 5.768, 22.657], [3.664, 5.764, 24.262], [4.916, 9.269, 22.681], [1.005, 7.774, 21.078], [6.23, 5.964, 17.216], [2.517, 7.513, 24.68], [2.82, 8.981, 17.04], [2.517, 4.014, 24.68], [4.96, 7.515, 24.637], [1.085, 0.514, 23.145], [7.968, 5.398, 18.192], [3.33, 8.046, 18.915], [1.085, 4.014, 23.142], [0.925, 0.699, 20.983], [2.516, 0.514, 24.685], [7.602, 5.462, 20.259], [8.922, 5.768, 24.245], [6.143, 3.005, 14.865], [8.881, 1.213, 19.833], [10.215, 4.016, 24.613], [9.779, 6.257, 15.8], [10.212, 0.519, 24.613], [4.96, 4.018, 24.638], [2.479, 9.608, 19.803], [4.918, 2.271, 22.681], [5.4, 1.347, 16.052], [6.524, 0.349, 20.934], [0.405, 9.48, 19.938], [0.759, 7.694, 18.637], [2.199, 2.263, 22.866], [7.112, 2.202, 20.434], [1.084, 7.515, 23.142], [8.92, 9.268, 24.245], [4.988, 2.325, 17.774], [7.444, 5.769, 22.865], [6.873, 2.287, 18.469], [9.458, 6.284, 19.927], [7.775, 7.518, 24.679], [6.329, 4.02, 23.163], [10.17, 9.269, 22.657], [4.924, 8.718, 15.471], [6.934, 7.312, 21.044], [6.26, 4.076, 21.071], [7.65, 0.071, 16.915], [9.235, 7.299, 18.072], [2.778, 8.708, 13.167], [8.895, 7.493, 14.711], [3.739, 3.997, 18.224], [3.145, 1.072, 20.074], [9.011, 1.696, 14.054], [8.186, 2.559, 15.871], [8.51, 6.306, 12.816], [0.904, 9.054, 15.007], [6.076, 10.221, 14.835], [0.376, 0.003, 18.036], [5.794, 4.098, 16.566], [10.152, 0.939, 15.612], [2.439, 1.864, 16.962], [4.293, 3.018, 14.217], [4.082, 0.699, 18.462], [1.962, 3.727, 15.27], [7.259, 4.092, 13.613], [7.171, 7.784, 18.277], [6.98, 1.351, 13.986], [0.525, 7.158, 13.422], [8.866, 1.361, 17.464], [10.218, 7.111, 11.443], [10.119, 2.772, 18.118], [2.698, 7.115, 15.142], [1.742, 3.56, 17.377], [8.979, 8.932, 19.591]]}, "structure_after_r2SCAN": {"cell_angstrom": [10.5, 10.5, 30.0], "elements": "O Si Si Si O O O Si O O O O O O O Si O O Si Si O O Si O O Si O O Si O Si O Si O Si O O O Si O O O O O Si Si O O O Si O O O O Si O O Si O O O O O Si O Si O Si Si Si O O O O Hf O O O Hf Hf O Hf O Hf Hf O O Hf O O O O Hf O O O O Hf Hf O O O Hf O O Hf O O O O Hf O Hf Hf O O Hf Hf Hf O O O O O O O O O Hf O O Hf Hf Hf Hf O O O O Hf O O O O O U O U O Zr Zr O O O Zr O O O O O O O O O O O U Zr O O U O", "tags": "0001010110010101001110110111000101111000000100001001010101111010110001011212121111122222121211121222222211212221121212112122121111212212112221111111111111111111111111111111", "positions_angstrom": [[7.743, 0.365, 5.649], [9.655, 6.299, 8.268], [7.18, 1.645, 6.524], [10.127, 3.633, 11.666], [1.966, 5.513, 5.851], [2.684, 3.804, 9.842], [10.245, 7.582, 7.483], [2.196, 9.306, 10.396], [8.807, 0.665, 12.319], [6.762, 8.245, 5.454], [7.498, 1.3, 8.102], [9.649, 0.065, 9.925], [8.402, 5.485, 7.617], [4.916, 7.436, 12.295], [0.429, 5.288, 8.189], [8.63, 10.11, 11.103], [3.124, 0.401, 6.875], [3.268, 7.054, 7.613], [1.66, 7.929, 14.096], [2.371, 4.232, 11.367], [8.665, 4.241, 11.296], [9.973, 4.476, 5.897], [7.597, 4.958, 12.319], [10.047, 3.152, 13.203], [5.882, 6.712, 7.442], [3.629, 7.911, 16.064], [8.541, 3.637, 20.456], [7.226, 10.075, 10.238], [1.796, 0.036, 7.745], [5.55, 1.588, 6.324], [4.544, 6.226, 8.2], [1.504, 0.17, 10.997], [3.195, 3.532, 8.292], [9.281, 6.646, 9.765], [2.59, 2.671, 14.073], [4.522, 2.558, 19.931], [9.101, 8.57, 16.566], [1.057, 1.199, 8.64], [6.973, 10.341, 8.651], [4.412, 6.795, 5.315], [4.245, 4.676, 7.817], [9.366, 8.758, 5.463], [4.045, 2.17, 8.4], [3.491, 5.311, 11.813], [7.913, 9.271, 6.044], [8.308, 4.665, 6.22], [7.144, 5.593, 5.416], [2.264, 9.379, 8.791], [2.133, 1.163, 14.504], [2.872, 6.86, 6.035], [5.365, 10.351, 8.293], [6.215, 5.313, 11.56], [7.734, 9.245, 7.692], [1.331, 7.993, 10.788], [6.051, 6.814, 5.83], [0.053, 2.46, 10.669], [7.751, 3.126, 6.194], [4.831, 6.127, 11.35], [9.078, 8.683, 11.727], [3.724, 9.276, 10.907], [0.78, 4.838, 11.438], [1.903, 3.441, 7.28], [7.745, 9.052, 14.293], [0.908, 4.65, 6.757], [4.213, 6.897, 17.214], [4.148, 8.867, 12.405], [0.64, 10.018, 6.774], [0.274, 8.526, 6.283], [4.538, 0.976, 7.442], [0.439, 1.01, 10.102], [1.712, 7.989, 5.645], [4.684, 6.466, 9.782], [5.63, 5.568, 19.134], [2.073, 5.732, 22.773], [0.85, 5.965, 20.178], [10.046, 2.237, 22.566], [4.928, 8.674, 19.397], [2.074, 9.233, 22.776], [4.253, 4.618, 20.053], [1.314, 0.056, 16.078], [1.72, 2.399, 19.311], [6.793, 8.943, 19.944], [2.919, 6.199, 19.839], [3.539, 9.231, 24.173], [6.204, 0.488, 23.071], [7.319, 2.239, 22.774], [4.791, 5.737, 22.589], [6.204, 7.486, 23.072], [7.172, 6.676, 15.581], [4.834, 0.485, 24.546], [0.927, 5.08, 18.179], [7.65, 3.988, 24.59], [10.297, 2.443, 20.31], [0.858, 4.11, 20.936], [2.268, 3.062, 12.496], [7.316, 9.238, 22.776], [5.062, 9.966, 13.125], [3.539, 2.231, 24.173], [8.796, 2.236, 24.154], [10.088, 7.487, 24.521], [7.648, 0.489, 24.589], [10.045, 5.736, 22.566], [3.538, 5.731, 24.171], [4.791, 9.237, 22.59], [0.881, 7.739, 20.991], [6.141, 5.941, 17.115], [2.391, 7.481, 24.59], [2.726, 8.966, 16.956], [2.391, 3.982, 24.589], [4.835, 7.483, 24.547], [0.96, 0.482, 23.054], [7.886, 5.385, 18.082], [3.246, 8.026, 18.845], [0.959, 3.981, 23.052], [0.815, 0.672, 20.896], [2.391, 0.481, 24.594], [7.494, 5.437, 20.181], [8.796, 5.735, 24.154], [6.019, 2.979, 14.793], [8.753, 1.178, 19.75], [10.09, 3.983, 24.522], [9.735, 6.299, 15.8], [10.087, 0.486, 24.522], [4.835, 3.985, 24.548], [2.366, 9.568, 19.727], [4.792, 2.238, 22.59], [5.29, 1.337, 15.985], [6.395, 0.323, 20.846], [0.3, 9.443, 19.898], [0.635, 7.649, 18.537], [2.074, 2.23, 22.776], [6.978, 2.177, 20.359], [0.959, 7.482, 23.052], [8.795, 9.236, 24.154], [4.844, 2.308, 17.696], [7.318, 5.737, 22.775], [6.727, 2.249, 18.401], [9.356, 6.241, 19.839], [7.649, 7.486, 24.588], [6.204, 3.987, 23.072], [10.044, 9.236, 22.566], [4.876, 8.669, 15.447], [6.821, 7.282, 20.943], [6.137, 4.057, 20.982], [7.503, 0.04, 16.906], [9.136, 7.264, 17.982], [2.714, 8.703, 13.168], [8.85, 7.505, 14.649], [3.569, 3.994, 18.135], [3.018, 1.044, 20.005], [8.913, 1.743, 13.984], [8.08, 2.538, 15.856], [8.442, 6.274, 12.831], [0.782, 9.0, 14.95], [6.014, 10.198, 14.831], [0.278, -0.02, 17.956], [5.675, 4.087, 16.48], [10.031, 0.917, 15.541], [2.36, 1.867, 16.883], [4.178, 3.004, 14.158], [3.958, 0.669, 18.392], [1.842, 3.696, 15.199], [7.246, 3.984, 13.554], [7.086, 7.743, 18.178], [6.896, 1.329, 13.956], [0.49, 7.073, 13.394], [8.75, 1.324, 17.402], [10.214, 7.1, 11.416], [10.005, 2.741, 18.038], [2.626, 7.073, 15.104], [1.613, 3.539, 17.297], [8.871, 8.894, 19.51]]}, "run_times": ["melt and quench of 2 cells with the learned potential PET-MAD, 64 runs (172 atoms): 4,223 to 6,069 s each on 4 vCPUs (AMD EPYC).", "r²SCAN relaxation, 127 runs (172 atoms): 439 to 5,403 s each on 16 vCPUs (AMD EPYC, Intel Xeon).", "HSE06 single point, 4 runs (172 atoms): 706 to 1,193 s each on 16 vCPUs (AMD EPYC, Intel Xeon)."]}